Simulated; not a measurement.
{"formula": "Pd(NO3)2", "space_group": "P2_1/c", "property": "Bader charges", "method": {"name": "r²SCAN+rVV10, with Bader's analysis of the density", "program": "our DFT code", "known_error": "In our tests on over 100 crystals, our DFT code's and VASP's mean charges of an element differed by 0.01 e in the median, and by about 0.3 e at most, in perchlorates, where our DFT code's match a calculation with all the electrons."}, "notes": ["Sites are numbered by element in the order of the structure's list, and are given only where an element's atoms differ by 0.05 e or more.", "A Bader charge is not an oxidation state: in a salt it's usually smaller, and in an alloy it also counts how the atoms share the space.", "Our own script averages the atoms' charges, and gives any maximum of the density on a bond between two like atoms of a non-metal or metalloid to those atoms.", "The remaining notes are on the crystal's structure and ground state.", "In our tests on compounds of Rh, Ir, Pd, Pt or Au with oxygen or a halogen, the gap in r²SCAN+rVV10 was typically 30 to 50% narrower than HSE06's, which may itself be too wide."], "structure": {"cell": {"a": 4.61, "b": 5.93, "c": 8.138, "beta": 108.52}, "sites": [["Pd", "2a", 0, 0, 0], ["N", "4e", 0.2938, 0.1848, 0.3279], ["O", "4e", 0.031, 0.1935, 0.2099], ["O", "4e", 0.3315, 0.1919, 0.9614], ["O", "4e", 0.5014, 0.0684, 0.3171]], "relaxed_in": "r²SCAN+rVV10", "starting_structure": "a calculated one from the Materials Project"}, "values": {"mean_charges_e": {"Pd": 1.06, "N": 0.9, "O": -0.48}, "charges_of_unlike_sites_e": {"O1": -0.5, "O2": -0.5, "O3": -0.43}, "mean_basin_volumes_Å3": {"Pd": 16.5, "N": 5.5, "O": 12.8}}, "ground_state": {"method": "r²SCAN+rVV10", "program": "our DFT code", "energy_above_hull_meV_per_atom": 0, "magnetic_order": "none"}, "run_times": {"this_property": ["Our DFT code, r²SCAN+rVV10 single point with Bader charges (18 atoms, 200 k-points): 9 s on 16 vCPUs (AMD EPYC)."]}}